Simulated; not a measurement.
{"formula": "BaGeTeO6", "space_group": "P-6c2", "property": "point defect", "of": {"defect": "Te vacancy"}, "method": {"name": "HSE06 supercell at one k-point, with the atoms held where r²SCAN left them after a search in PBEsol, and corrected for its size", "program": "VASP 6.6.1, with our DFT code for the band gap and the permittivities, and pydefect 0.10.1 for the correction", "known_error": "This sort of defect wasn't checked systematically, but donors' levels deeper than 0.1 eV were 0.3 eV from measured ones on average, and anion vacancies' 0.5 eV; it binds localised holes less deeply than our study in r²SCAN, by up to 2 eV in the widest gaps."}, "notes": ["Charges from +4 to −6 were calculated, in a supercell of 72 atoms whose images lie 10.2 Å apart. There, at one mean-value k-point, away from Γ, VASP relaxed 88 defect structures with PBEsol, and then, with r²SCAN, the best at each charge that the defect held. A relaxation stops, often at its first step in the second functional, once it is predicted to gain under 4 meV more in the first or 8 meV in the second, and that gain is counted. One that runs out of steps may have up to 50 meV left. The size correction (after Kumagai and Oba) uses a static permittivity of 7.7 to 9.7 by axis.", "Each charge's spin was chosen at a k-point that splits degenerate levels, and in PBEsol unless another came close there, so a higher one may be the true one. Only the nearest neighbours are listed, so longer bonds may be left out.", "The remaining notes are on the crystal's structure and ground state.", "The gap in r²SCAN is typically 20 to 30% too narrow, by our tests."], "caution": "Some of these results are doubtful; see the notes after them.", "values": {"host_band_gap_eV": 4.95, "stable_charges": null, "transition_levels": [{"charges": "+3/+1", "above_valence_band_eV": null, "below_conduction_band_eV": null}, {"charges": "+1/0", "above_valence_band_eV": null, "below_conduction_band_eV": null}, {"charges": "0/-1", "above_valence_band_eV": null, "below_conduction_band_eV": null}, {"charges": "-1/-2", "above_valence_band_eV": null, "below_conduction_band_eV": null}, {"charges": "-2/-4", "above_valence_band_eV": 4.38, "below_conduction_band_eV": 0.57}]}, "structure": {"cell": {"a": 5.109, "c": 11.669}, "sites": [["Ba", "2b", 0, 0, 0.25], ["Ge", "2c", "1/3", "2/3", 0], ["Te", "2e", "2/3", "1/3", 0], ["O", "12l", 0.0039, 0.3885, 0.093]], "relaxed_in": "r²SCAN", "starting_structure": "a calculated one from the Open Quantum Materials Database"}, "ground_state": {"method": "r²SCAN", "program": "our DFT code", "energy_above_hull_meV_per_atom": 0, "magnetic_order": "none"}, "notes_on_the_results": {"notes": ["VASP then ran HSE06 on ten of the defect's structures and on the perfect cell, with the atoms held. Those are the states that were stable in r²SCAN or might become so, and the hybrid hasn't tested any other charge. The valence-band top is the perfect cell's highest level, moved by r²SCAN's step from its k-point to the true top, and the gap of 4.9 eV is HSE06's by our DFT code. These values leave out spin–orbit coupling, which hardly changes the ground state's gap.", "The study in r²SCAN has these doubts. At a charge of +3, but for the move of the valence-band top to HSE06's, holes are bound hardly more deeply than in the perfect crystal, if at all, and may lie on the host. So that charge isn't counted. A separate search, for the crystal's neutral vacancies, which our DFT code relaxed from a learned potential's guesses, found this defect lower, with a formation energy at the valence-band top of 8.38 eV at a charge of 0. So which charges are stable isn't settled, nor is any level or energy that this undercuts. By this method a hole also traps itself in the perfect crystal, by 0.85 eV, so no more than the rest of its depth binds it to the defect. Whether a charge more positive than +1 is stable isn't known, since that turns on an energy that this method can't give. The hybrid ran only on its structures, so a level beside a charge of +3, +1, 0 and −1 isn't settled here either.", "As the Fermi level rises through the gap, the defect's charge seems to go from +3 to +1, then 0, then −1, then −2, then −4. (+3/+1) isn't settled, and came out 1.24 eV above the valence-band top and 3.71 eV below the conduction-band bottom. It takes more than one electron at once (negative U), and there the charge +2 lies 0.42 eV higher. (+1/0) isn't settled, and came out 2.35 eV above the valence-band top and 2.60 eV below the conduction-band bottom. (0/−1) isn't settled, and came out 2.74 eV above the valence-band top and 2.21 eV below the conduction-band bottom. (−1/−2) isn't settled, and came out 3.39 eV above the valence-band top and 1.56 eV below the conduction-band bottom. (−2/−4) lies 4.38 eV above the valence-band top and 0.57 eV below the conduction-band bottom. It takes more than one electron at once (negative U), and there the charge −3 lies 0.25 eV higher.", "Counting from the valence-band top, the study from r²SCAN's energies, in the same gap, has (+3/+1) at 1.22 eV; (+1/0) at 2.26 eV; (0/−1) at 2.50 eV; (−1/−2) at 3.55 eV; (−2/−3) unsettled at 4.10 eV; (−3/−4) at 4.40 eV. That study's energy at a charge of −3 isn't plain r²SCAN's, whose self-interaction tends to spread a carrier. The trapped hole's energy is taken from its orbital, as calculated in the same structure without that carrier. Not all of that study's levels are settled.", "At a charge of −4, one O atom nearby moves 1.0 Å away from the site, and then has 1 Ge at 1.75 Å and 1 Ba at 2.45 Å, while 6 other O atoms move 0.5 to 1.0 Å, and two O have formed a bond of 1.48 Å. At a charge of −2, one O atom nearby moves 2.3 Å, into the empty site, and then has 2 O at 1.42 to 1.47 Å. At a charge of −1, with one unpaired electron and 65% of the atoms' spin on one O, one O atom nearby moves 2.4 Å, into the empty site, and then has 2 O at 1.41 to 1.46 Å. At a charge of 0, one O atom nearby moves 2.3 Å, and then has 1 O at 1.47 Å, while one other O atom moves 1.6 Å, and 4 atoms have between them formed 3 O–O bonds of 1.43 to 1.47 Å. At a charge of +1, with three unpaired electrons and 84% of the atoms' spin on three O, one O atom nearby moves 2.2 Å, and then has 1 O at 1.24 Å, while one other O atom moves 1.9 Å, and 4 atoms have between them formed 2 O–O bonds of 1.24 to 1.32 Å.", "At a charge of +1, HSE06 leaves a force of 1.7 eV/Å, net of any in the perfect cell, on an atom, so that state might gain up to some tenths of an eV by relaxing. With self-interaction taken out, the study in r²SCAN traps a hole 4.40 eV from the valence-band top, at a charge of −3. Methods can differ by half an eV or more on such a carrier, even on one structure.", "At a charge of +2 at least one starting structure didn't settle, or rearranged the whole cell, and is left out. At a charge of −4 or above, the vacancy's holes can bond the anions around it in many ways. So further starting structures brought those anions together, or moved one towards the empty site. The most promising new structures, if any, were also relaxed in r²SCAN, and count where it finds them clearly lower. A still lower one isn't ruled out. Not every starting structure settled in the search for a distortion that traps a hole at a charge of −4, so a lower state at a charge of −3 may have been missed.", "HSE06 often makes so wide a gap too narrow, by a few tenths of an eV or, in the widest, by over 2 eV, so levels may lie further from one edge or both than is given, and one just inside the true gap may be missed."]}, "run_times": {"this_property": ["Our DFT code, r²SCAN single point (18 atoms, 50 k-points): 15 s on 4 vCPUs (AMD EPYC).", "Our DFT code, HSE06 single point with band energies (18 atoms, 32 k-points, bands at 1 k-point): 45 s on 16 vCPUs (AMD EPYC).", "Our DFT code, r²SCAN single point with band energies (18 atoms, 108 k-points, bands at 4 k-points): 20 s on 4 vCPUs (AMD EPYC).", "Our DFT code, r²SCAN DFPT Γ-point phonons, permittivity and Born charges with their ground state (18 atoms, 50 k-points, further k-points of its own for the field's response): 74 s on 16 vCPUs (Intel Xeon).", "pydefect, finite-size charge corrections, 123 runs: 1 to 4 s each on 4 vCPUs, summing to 4.8 min.", "Its runs, timed or not, include those on the perfect crystal, and the semilocal search for the defect's structures."]}}